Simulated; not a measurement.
{"formula": "YSnF7", "space_group": "P2_1/c", "property": "point defect", "of": {"defect": "interstitial F"}, "method": {"name": "HSE06 supercell at one k-point, with the atoms held where r²SCAN left them after a search in PBEsol, and corrected for its size", "program": "VASP 6.6.1, with our DFT code for the band gap and the permittivities, and pydefect 0.10.1 for the correction"}, "notes": ["Charges from +1 to −1 were calculated, in a supercell of 72 atoms whose images lie 10.5 Å apart. There, at one mean-value k-point, away from Γ, VASP relaxed eleven defect structures with PBEsol, and then, with r²SCAN, the best at each charge that the defect held. A relaxation stops, often at its first step in the second functional, once it is predicted to gain under 4 meV more in the first or 8 meV in the second, and that gain is counted. One that runs out of steps may have up to 50 meV left. The size correction (after Kumagai and Oba) uses a static permittivity of 5.8 to 6.6 by axis.", "VASP then ran HSE06 on three of the defect's structures and on the perfect cell, with the atoms held. Those are the states that were stable in r²SCAN or might become so, and the hybrid hasn't tested any other charge. The valence-band top is the perfect cell's highest level, moved by r²SCAN's step from its k-point to the true top, and the gap of 7.7 eV is HSE06's by our DFT code. These values leave out spin–orbit coupling, which hardly changes the ground state's gap.", "Each charge's spin was chosen at a k-point that splits degenerate levels, and in PBEsol unless another came close there, so a higher one may be the true one. Only its likeliest places were calculated, so a lower one may have been missed. Only the nearest neighbours are listed, so longer bonds may be left out.", "The remaining notes are on the crystal's structure and ground state.", "The gap of a halide in r²SCAN is typically 25 to 35% too narrow, by our tests."], "caution": "Some of these results are doubtful; see the notes after them.", "values": {"host_band_gap_eV": 7.67, "stable_charges": [1, 0, -1], "transition_levels": [{"charges": "+1/0", "above_valence_band_eV": 1.16, "below_conduction_band_eV": 6.51}, {"charges": "0/-1", "above_valence_band_eV": 1.98, "below_conduction_band_eV": 5.69}]}, "structure": {"cell": {"a": 8.868, "b": 5.563, "c": 11.966, "beta": 117.62}, "sites": [["Y", "4e", 0.1866, 0.2416, 0.2654], ["Sn", "4e", 0.2719, 0.7433, 0.0431], ["F", "4e", 0.0226, 0.7415, 0.9462], ["F", "4e", 0.0327, 0.5864, 0.7332], ["F", "4e", 0.2558, 0.5448, 0.1741], ["F", "4e", 0.2723, 0.0252, 0.1426], ["F", "4e", 0.2782, 0.055, 0.4553], ["F", "4e", 0.2908, 0.5492, 0.4171], ["F", "4e", 0.479, 0.2268, 0.3605]], "relaxed_in": "r²SCAN", "starting_structure": "a calculated one from the Materials Project"}, "ground_state": {"method": "r²SCAN", "program": "our DFT code", "energy_above_hull_meV_per_atom": 0, "magnetic_order": "none"}, "notes_on_the_results": {"notes": ["As the Fermi level rises through the gap, the defect's charge goes from +1 to 0, then −1. (+1/0) lies 1.16 eV above the valence-band top and 6.51 eV below the conduction-band bottom. (0/−1) lies 1.98 eV above the valence-band top and 5.69 eV below the conduction-band bottom.", "Counting from the valence-band top, the study from r²SCAN's energies, in the same gap, has (+1/0) at 1.06 eV; (0/−1) at 2.17 eV.", "At a charge of −1, it has 1 Sn at 2.07 Å, 1 Y at 2.31 Å and 2 F at 2.34 to 2.43 Å, and one F atom has moved 0.9 Å away from it. At a charge of 0, with one unpaired electron and 85% of the atoms' spin on two F, it has 2 F at 2.09 to 2.18 Å and 1 Sn at 2.15 Å. At a charge of +1, it has 1 F at 1.54 Å.", "At a charge of +1, HSE06 leaves a force of 2.4 eV/Å, net of any in the perfect cell, on an atom, so that state might gain up to some tenths of an eV by relaxing.", "In the study in r²SCAN, the last hole at a charge of +1 is bound hardly more deeply, if at all, than one that traps itself in the perfect crystal, which gains 1.95 eV with its self-interaction avoided. So it may belong or pass to the host, and that charge may not be stable. HSE06 often makes so wide a gap too narrow, by a few tenths of an eV or, in the widest, by over 2 eV, so levels may lie further from one edge or both than is given, and one just inside the true gap may be missed."], "on_the_method": {"known_error": "This sort of defect wasn't checked systematically, but donors' levels deeper than 0.1 eV were 0.3 eV from measured ones on average, and anion vacancies' 0.5 eV."}}, "run_times": {"this_property": ["Our DFT code, r²SCAN single point (36 atoms, 24 k-points): 19 s on 4 vCPUs (Intel Xeon).", "Our DFT code, HSE06 single point (36 atoms, 12 k-points): 1.7 min on 16 vCPUs (Intel Xeon).", "Our DFT code, r²SCAN single point with band energies (36 atoms, 48 k-points, bands at 4 k-points): 18 s on 16 vCPUs (Intel Xeon).", "Our DFT code, r²SCAN DFPT Γ-point phonons, permittivity and Born charges with their ground state (36 atoms, 24 k-points, further k-points of its own for the field's response): 2.0 min on 16 vCPUs (AMD EPYC).", "pydefect, finite-size charge corrections, 13 runs: 2 to 3 s each on 4 vCPUs, summing to 34 s.", "Its runs, timed or not, include those on the perfect crystal, and the semilocal search for the defect's structures."]}}